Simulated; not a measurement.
{"formula": "AlP", "crystal": "AlP", "space_group": "F-43m", "property": "how much a point defect lowers the lattice thermal conductivity", "of": {"defect": "Fe on Al's site", "site": "4a (0, 0, 0)", "charge": 0, "unpaired_electrons": 5, "guest's_distance_from_that_site_in_r²SCAN_Å": 0.0, "masses_amu": {"Fe": 55.8, "Al": 27.0}, "1e20_per_cm3_as_percent_of_the_atoms": 0.2}, "series": ["Defects on Al's site in AlP, at a charge of 0, as scatterers of heat", "Fe on Al's site in AlP, at each charge, as a scatterer of heat", "Fe on Al's site in different crystals, at a charge of 0, as a scatterer of heat"], "method": {"programs": "VASP 6.6.1 for the forces, phono3py 4.13 for three-phonon scattering and the Boltzmann equation, FourPhonon 1.3 for four-phonon scattering, and our own scripts for the sum over the three lowest branches, isotope scattering (by Tamura's formula), relaxations, force constants and T-matrix", "steps": ["The defect's spin and starting structure were taken from a separate search of ours in VASP, among several structures. By that search's energies in r²SCAN, set against HSE06's band edges, this is its stable charge for Fermi levels from 0 to 1.54 eV above the valence-band top, in a gap of 2.28 eV.", "It was relaxed in r²SCAN in supercells of 64 and 216 sites, and from r²SCAN's structure in HSE06 and in PBEsol in 64, each at that method's own lattice constants, with its spin held. Since one k-point can distort a defect in the small supercell, r²SCAN relaxed it there with 4 symmetric ones, and the force that one alone then leaves was taken out of the other two methods' relaxations. Its distances and stretching constants are given for the large supercell in r²SCAN, and for the small one in the other two. ", "In each of those, force constants were calculated for the guest and its first neighbours, and for any far-moved or spin-bearing atoms and their neighbours, by moves of ±0.02 Å, with symmetry used for equivalent atoms. In r²SCAN's small supercell that was done for the nearest 17 atoms, out to about the second neighbours, and every method takes the outer ones' part from there. HSE06 and PBEsol take the change from the small supercell to the large one from r²SCAN. Further out, to about 11 Å, the change in the force constants comes from the defect's strain and the pure crystal's third-order constants.", "Each phonon's rate of scattering is the T-matrix's, which holds to all orders for one defect in an endless crystal (after Mingo and others, 2010). It's averaged over the defect's orientations, multiplied by the concentration, and added to the phonon's other rates. A rate that is given for a frequency is a weighted mean over the phonons within about 12% of it, each scaled to it as the fourth power (or within about 20% and as the square, for the pure crystal's). So near a sharp resonance it can be far from the rate at that very frequency. Mass and bonds interfere, so their separate parts don't add up to the whole. A resonance here is a frequency at which one scattering channel's phase shift rises through an odd multiple of π/2, where that channel scatters as strongly as it can. It may be sharp or very broad, and is counted only if the shift goes on by at least 0.1π before it falls back. The shifts are found with the crystal's spectrum smoothed over about 0.2% of its highest frequency, so a resonance that needs a sharper feature of that spectrum, such as a flat band's edge, isn't counted. In 200 tests on coarser grids of frequencies and wavevectors, 96% gave the same result within 3%. In the others the lowest resonance moved by up to 60%, or was found on only one grid.", "The pure crystal was relaxed in each method, at 0 K and with no thermal expansion. HSE06's was relaxed in r²SCAN with the hybrid's change in the forces and stress added, as found in a supercell of 64 atoms.", "Its harmonic force constants come from moving each atom by ±0.02 Å, in r²SCAN in a supercell of 216 atoms. HSE06's and PBEsol's are those, plus the method's own difference from r²SCAN in 64 atoms. Each supercell has one k-point, away from Γ, and a cutoff of 420 eV. The dipoles' long-range part has VASP's Born charges in PBEsol, and the electronic permittivity in r²SCAN from our DFT code. It's multiplied by 1.00 in HSE06 and 0.90 in PBEsol, as fitted to their distant force constants.", "Its third- and fourth-order constants were fitted to the forces in small, randomly shaken supercells, in r²SCAN and in PBEsol. HSE06 has no fit of its own. It takes r²SCAN's, with the third order multiplied by 1.00, the ratio of the two methods' cubic forces in one shaken supercell.", "The conductivity is the lattice's alone, with three-phonon, four-phonon and natural isotope scattering, and is a mean over directions unless one is named. Relaxation times were summed over a mesh of 29,791 wavevectors, except in the three lowest branches, which our own script summed over 6,000 distinct ones that crowd towards Γ. There the three- and four-phonon rates are interpolated, with the three-phonon ones near Γ calculated on meshes two and four times as fine. For longer waves than were calculated, both are taken to fall as the square of the frequency. What the full solution of the Boltzmann equation adds to the relaxation times' result was taken from a mesh of 9,261 wavevectors, and the tunnelling between branches was added."], "known_error": "This method missed our pass mark against measurements at 300 K. For 11 impurities that give few free carriers, r²SCAN's added thermal resistivity is typically off by a factor of 1.6, either way, where the mark was 1.5. The worst three are off by 2.5 to 3, and the conductivity itself typically by 22%. Of 21 pairs of their samples that differ clearly, 15 are in the right order. A twelfth impurity gave no result. The change in the force constants is cut off beyond the nearest atoms, in every method alike. Against r²SCAN's own forces for a frozen sound wave, on ten dopants, that put the bonds' part of the scattering off by about 10% in the middle of the acoustic band, and by a typical factor of 1.5 (2.7 at worst) at the lowest frequencies tested, either way. Against published calculations of 12 defects, r²SCAN's added resistivity is within 40% for nine. For three shallow dopants it's about two to four times smaller than theirs, which we haven't explained."}, "results": {"r²SCAN": {"mean_conductivity_at_300_K_W_per_m_K": {"pure": 107, "1e17 per cm³": 107, "1e18 per cm³": 106, "1e19 per cm³": 98.8, "1e20 per cm³": 66.0, "1e21 per cm³": 28.3}, "defects_per_cm3_that_lower_it_by": {"a tenth": 1.3e+19, "half": 1.9e+20}, "with_1e20_defects_per_cm3": {"fall_at_300_K_percent": 39, "added_thermal_resistivity_at_300_K_m_K_per_kW": 5.8, "conductivity_at_300_K_with_part_of_the_scattering_W_per_m_K": {"the change of mass alone": 77.1, "the change of the bonds alone": 88.5}, "other_conductivities_W_per_m_K": {"at 200 K": {"pure": 195, "with_defects": 98.2}, "at 400 K": {"pure": 73.8, "with_defects": 50.5}, "at 600 K": {"pure": 44.3, "with_defects": 34.3}, "with boundaries that limit free paths to 20 nm, at 300 K": {"pure": 14.5, "with_defects": 11.9}, "with boundaries that limit free paths to 100 nm, at 300 K": {"pure": 37.5, "with_defects": 25.0}, "with boundaries that limit free paths to 1000 nm, at 300 K": {"pure": 76.3, "with_defects": 44.4}}, "below_which_half_of_the_heat_is_carried_by_relaxation_times_at_300_K": {"frequency_THz": {"pure": 3.4}, "free_path_nm": {"pure": 190}}, "mean_scattering_rates_of_phonons_at_300_K_per_ns": {"1 THz": {"by_the_defects": 0.082, "by_their_mass_alone": 0.041, "by_their_bonds_alone": 0.038, "in_the_pure_crystal": 2.7}, "1.5 THz": {"by_the_defects": 0.49, "by_their_mass_alone": 0.25, "by_their_bonds_alone": 0.2, "in_the_pure_crystal": 5.5}, "2 THz": {"by_the_defects": 2.0, "by_their_mass_alone": 1.1, "by_their_bonds_alone": 0.67, "in_the_pure_crystal": 6.9}, "3 THz": {"by_the_defects": 37, "by_their_mass_alone": 16, "by_their_bonds_alone": 3.7, "in_the_pure_crystal": 25}, "4 THz": {"by_the_defects": 76, "by_their_mass_alone": 46, "by_their_bonds_alone": 14, "in_the_pure_crystal": 40}, "6 THz": {"by_the_defects": 60, "by_their_mass_alone": 26, "by_their_bonds_alone": 33, "in_the_pure_crystal": 56}}}, "lowest_resonance": "none up to 7.2 THz, below which over 90% of the pure crystal's heat is carried", "the_guest's_neighbours": [{"to": "4 P", "distance_Å": 2.35, "stretching_constant_eV_per_Å2": 5.6}], "Al's_neighbours_in_the_pure_crystal": [{"to": "4 P", "distance_Å": 2.37, "stretching_constant_eV_per_Å2": 6.3}], "principal_stiffnesses_against_moving_that_atom_alone_eV_per_Å2": {"Fe": [9.7, 9.7, 9.7], "Al in the pure crystal": [11.3, 11.3, 11.3]}}, "HSE06": {"mean_conductivity_at_300_K_W_per_m_K": {"pure": 107, "1e17 per cm³": 107, "1e18 per cm³": 106, "1e19 per cm³": 98.0, "1e20 per cm³": 65.3, "1e21 per cm³": 28.0}, "defects_per_cm3_that_lower_it_by": {"a tenth": 1.2e+19, "half": 1.9e+20}, "with_1e20_defects_per_cm3": {"fall_at_300_K_percent": 39, "added_thermal_resistivity_at_300_K_m_K_per_kW": 6.0, "conductivity_at_300_K_with_part_of_the_scattering_W_per_m_K": {"the change of mass alone": 77.2, "the change of the bonds alone": 87.2}, "other_conductivities_W_per_m_K": {"at 200 K": {"pure": 194, "with_defects": 96.8}, "at 400 K": {"pure": 73.2, "with_defects": 50.0}, "at 600 K": {"pure": 44.3, "with_defects": 34.1}, "with boundaries that limit free paths to 20 nm, at 300 K": {"pure": 14.3, "with_defects": 11.8}, "with boundaries that limit free paths to 100 nm, at 300 K": {"pure": 36.7, "with_defects": 24.7}, "with boundaries that limit free paths to 1000 nm, at 300 K": {"pure": 75.0, "with_defects": 43.8}}, "below_which_half_of_the_heat_is_carried_by_relaxation_times_at_300_K": {"frequency_THz": {"pure": 3.2}, "free_path_nm": {"pure": 220}}, "mean_scattering_rates_of_phonons_at_300_K_per_ns": {"1 THz": {"by_the_defects": 0.096, "by_their_mass_alone": 0.042, "by_their_bonds_alone": 0.05, "in_the_pure_crystal": 2.7}, "1.5 THz": {"by_the_defects": 0.58, "by_their_mass_alone": 0.26, "by_their_bonds_alone": 0.26, "in_the_pure_crystal": 5.5}, "2 THz": {"by_the_defects": 2.5, "by_their_mass_alone": 1.1, "by_their_bonds_alone": 0.87, "in_the_pure_crystal": 6.8}, "3 THz": {"by_the_defects": 54, "by_their_mass_alone": 18, "by_their_bonds_alone": 5.6, "in_the_pure_crystal": 24}, "4 THz": {"by_the_defects": 78, "by_their_mass_alone": 46, "by_their_bonds_alone": 19, "in_the_pure_crystal": 42}, "6 THz": {"by_the_defects": 57, "by_their_mass_alone": 25, "by_their_bonds_alone": 31, "in_the_pure_crystal": 55}}}, "lowest_resonance": "none up to 7.2 THz, below which over 90% of the pure crystal's heat is carried", "the_guest's_neighbours": [{"to": "4 P", "distance_Å": 2.37, "stretching_constant_eV_per_Å2": 5.8}], "Al's_neighbours_in_the_pure_crystal": [{"to": "4 P", "distance_Å": 2.37, "stretching_constant_eV_per_Å2": 6.5}], "principal_stiffnesses_against_moving_that_atom_alone_eV_per_Å2": {"Fe": [9.8, 9.8, 9.8], "Al in the pure crystal": [11.4, 11.4, 11.4]}}, "PBEsol": {"mean_conductivity_at_300_K_W_per_m_K": {"pure": 84.3, "1e17 per cm³": 84.2, "1e18 per cm³": 83.6, "1e19 per cm³": 78.5, "1e20 per cm³": 55.3, "1e21 per cm³": 25.3}, "defects_per_cm3_that_lower_it_by": {"a tenth": 1.6e+19, "half": 2.5e+20}, "with_1e20_defects_per_cm3": {"fall_at_300_K_percent": 34, "added_thermal_resistivity_at_300_K_m_K_per_kW": 6.2, "conductivity_at_300_K_with_part_of_the_scattering_W_per_m_K": {"the change of mass alone": 64.5, "the change of the bonds alone": 69.6}, "other_conductivities_W_per_m_K": {"at 200 K": {"pure": 153, "with_defects": 83.7}, "at 400 K": {"pure": 57.6, "with_defects": 41.7}, "at 600 K": {"pure": 34.6, "with_defects": 27.9}, "with boundaries that limit free paths to 20 nm, at 300 K": {"pure": 12.0, "with_defects": 9.98}, "with boundaries that limit free paths to 100 nm, at 300 K": {"pure": 28.6, "with_defects": 20.2}, "with boundaries that limit free paths to 1000 nm, at 300 K": {"pure": 57.2, "with_defects": 36.1}}, "below_which_half_of_the_heat_is_carried_by_relaxation_times_at_300_K": {"frequency_THz": {"pure": 2.6}, "free_path_nm": {"pure": 310}}, "mean_scattering_rates_of_phonons_at_300_K_per_ns": {"1 THz": {"by_the_defects": 0.12, "by_their_mass_alone": 0.053, "by_their_bonds_alone": 0.071, "in_the_pure_crystal": 3.0}, "1.5 THz": {"by_the_defects": 0.77, "by_their_mass_alone": 0.34, "by_their_bonds_alone": 0.4, "in_the_pure_crystal": 6.0}, "2 THz": {"by_the_defects": 3.3, "by_their_mass_alone": 1.6, "by_their_bonds_alone": 1.4, "in_the_pure_crystal": 7.8}, "3 THz": {"by_the_defects": 64, "by_their_mass_alone": 31, "by_their_bonds_alone": 10, "in_the_pure_crystal": 37}, "4 THz": {"by_the_defects": 63, "by_their_mass_alone": 34, "by_their_bonds_alone": 29, "in_the_pure_crystal": 71}, "6 THz": {"by_the_defects": 52, "by_their_mass_alone": 20, "by_their_bonds_alone": 40, "in_the_pure_crystal": 87}}}, "lowest_resonance": "none up to 6.7 THz, below which over 90% of the pure crystal's heat is carried", "the_guest's_neighbours": [{"to": "4 P", "distance_Å": 2.31, "stretching_constant_eV_per_Å2": 5.9}], "Al's_neighbours_in_the_pure_crystal": [{"to": "4 P", "distance_Å": 2.37, "stretching_constant_eV_per_Å2": 6.3}], "principal_stiffnesses_against_moving_that_atom_alone_eV_per_Å2": {"Fe": [9.9, 9.9, 9.9], "Al in the pure crystal": [10.8, 10.8, 10.8]}}}, "agreement": "At 300 K, 1e20 of these defects per cm³ lower the mean conductivity by 39% in r²SCAN, 39% in HSE06 and 34% in PBEsol. So the methods agree closely on the added resistivity, whose largest value is 1.06 times the smallest. Beside that of the Al that it replaces, the guest's mean stiffness is 14% lower in r²SCAN, 13% lower in HSE06 and 8% lower in PBEsol. In r²SCAN and HSE06 the change of mass alone scatters more than that of the bonds; in PBEsol the changes of mass and of the bonds scatter about equally. None of them has a resonance in the range that was searched.", "structure": {"host": {"cell_in_Å": {"r²SCAN": {"a": 5.473}, "HSE06": {"a": 5.47}, "PBEsol": {"a": 5.471}}, "sites_in_r²SCAN": [["Al", "4a", 0.0, 0.0, 0.0], ["P", "4c", 0.25, 0.25, 0.25]], "starting_structure": "a measured one from the Crystallography Open Database"}, "the_guest's_place_in_r²SCAN_as_fractions_of_the_cell": [0.0, 0.0, 0.0], "nearby_atoms_in_r²SCAN_in_Å_from_the_guest_with_x_along_a_and_y_in_the_plane_of_a_and_b": [["Fe", 0.0, 0.0, 0.0], ["P", 1.36, 1.36, 1.36], ["P", -1.36, -1.36, 1.36], ["P", -1.36, 1.36, -1.36], ["P", 1.36, -1.36, -1.36], ["Al", 2.73, 2.73, 0.0], ["Al", -2.73, -2.73, 0.0], ["Al", -2.73, 0.0, -2.73], ["Al", 0.0, 2.73, -2.73], ["Al", 2.73, 0.0, 2.73], ["Al", 0.0, -2.73, 2.73], ["Al", 2.73, -2.73, 0.0], ["Al", 0.0, -2.73, -2.73], ["Al", 2.73, 0.0, -2.73], ["Al", -2.73, 2.73, 0.0], ["Al", -2.73, 0.0, 2.73], ["Al", 0.0, 2.73, 2.73]]}, "notes": {"on all the methods": ["These values are for this defect alone, spread at random, with no clusters or precipitates. The higher concentrations may be far more than the crystal can dissolve.", "Scattering by the defect's spin, or by its hopping between equivalent distortions, is left out.", "Spin–orbit coupling is left out.", "In r²SCAN, the added resistivity at 1e20 per cm³ changes by 0.12% without the finest mesh of wavevectors, by relaxation times, and by 1.2% if the second neighbours' own force constants come from the strain alone.", "The pure crystal's own force constants and scattering rates were calculated once beforehand, in 86 core-hours, which the runs below leave out."]}, "run_times": ["r²SCAN relaxation in VASP, 2 runs (64 to 216 atoms): 579 to 1,205 s each on 32 vCPUs (AMD EPYC).", "r²SCAN relaxation in VASP (64 atoms): 1,779 s on 16 vCPUs (Intel Xeon).", "r²SCAN force constants in VASP (64 atoms): 7,718 s on 16 vCPUs (Intel Xeon).", "the change in the force constants, and the supercell's stability, 4 runs: 2 to 3 s each on 4 vCPUs (AMD EPYC).", "r²SCAN force constants in VASP, 2 runs (216 atoms): 2,766 to 5,179 s each on 32 vCPUs (AMD EPYC).", "the T-matrix, and the Boltzmann equation in phono3py, 3 runs: 268 to 367 s each on 16 vCPUs (AMD EPYC, Intel Xeon).", "the scattering's phase shifts, for any resonances, 3 runs: 76 to 84 s each on 16 vCPUs (AMD EPYC, Intel Xeon).", "HSE06 relaxation in VASP (64 atoms): 674 s on 16 vCPUs (Intel Xeon).", "HSE06 single point, with the orbitals' phases, in VASP (64 atoms): 313 s on 16 vCPUs (AMD EPYC).", "HSE06 force constants in VASP, 2 runs (64 atoms): 1,259 to 1,316 s each on 16 vCPUs (AMD EPYC).", "PBEsol relaxation in VASP (64 atoms): 162 s on 16 vCPUs (Intel Xeon).", "PBEsol force constants in VASP (64 atoms): 300 s on 16 vCPUs (AMD EPYC)."]}